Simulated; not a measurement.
{"formula": "ZnTiF6·6H2O", "space_group": "R-3", "property": "electric field gradients and quadrupole couplings", "method": {"name": "r²SCAN+rVV10", "program": "dft", "known_error": "In our tests on 74 crystals, 83 quadrupole couplings of various elements lay typically 10% from the measured ones, and within 25% four times in five, though small ones can be far off."}, "notes": ["The gradients are for atoms at rest. Vzz is the tensor's principal value of largest size. A coupling is the size of eQVzz/h, for the isotope's tabulated quadrupole moment Q (Stone, IAEA, INDC(NDS)-0833, 2021). A site's number counts its element's sites in the structure's order.", "Our tests had no ²H. Where water or a CH₃, NH₃ or NH₄ group turns, a measured coupling is an average, and can be far smaller.", "The remaining notes are on the crystal's structure and ground state.", "In a wide-gap oxide of Ti, V, Nb, Ta, Mo or W, the gap in r²SCAN+rVV10 is typically 0 to 15% below the measured edge of absorption, by our tests."], "caution": "The crystal's structure or ground state is in some doubt; see the notes after the results.", "values": {"sites": {"Zn": {"Vzz_1e21_V_per_m2": -0.168, "asymmetry": 0.0, "Vzz_axis": "along c", "isotope": "67Zn", "quadrupole_coupling_size_MHz": 0.496, "highest_NQR_line_MHz": 0.149}, "Ti": {"Vzz_1e21_V_per_m2": 0.195, "asymmetry": 0.0, "isotope": "49Ti", "quadrupole_coupling_size_MHz": 1.16, "highest_NQR_line_MHz": 0.249}, "O": {"Vzz_1e21_V_per_m2": -14.6, "asymmetry": 0.69, "isotope": "17O", "quadrupole_coupling_size_MHz": 9.01, "highest_NQR_line_MHz": 2.51}, "H1": {"Vzz_1e21_V_per_m2": 3.78, "asymmetry": 0.12, "isotope": "2H", "quadrupole_coupling_size_MHz": 0.261, "highest_NQR_line_MHz": 0.204}, "H2": {"Vzz_1e21_V_per_m2": 3.76, "asymmetry": 0.12, "isotope": "2H", "quadrupole_coupling_size_MHz": 0.26, "highest_NQR_line_MHz": 0.203}, "F": {"Vzz_1e21_V_per_m2": 4.18, "asymmetry": 0.5}}}, "structure": {"cell": {"a": 9.463, "c": 9.656}, "sites": [["Zn", "3a", 0, 0, 0], ["Ti", "3b", 0, 0, 0.5], ["O", "18f", -0.0034, 0.18, 0.1202], ["H", "18f", 0.0367, 0.8407, 0.7832], ["H", "18f", 0.0906, 0.289, 0.1113], ["F", "18f", 0.1011, 0.9147, 0.6116]], "relaxed_in": "r²SCAN+rVV10", "starting_structure": "a measured one from the Crystallography Open Database"}, "ground_state": {"method": "r²SCAN+rVV10", "program": "dft", "energy_above_hull_meV_per_atom": 0, "magnetic_order": "none"}, "notes_on_the_results": {"notes": ["The remaining notes are on the crystal's structure and ground state.", "The crystal's relaxation moved far from the starting structure.", "Its volume ends 5% smaller than in the measured structure from which it began. The calculation leaves out thermal and zero-point expansion."]}, "run_times": {"this_property": ["r²SCAN+rVV10 single point with electric field gradients (26 atoms, 160 k-points): 9 s on 16 vCPUs (AMD EPYC)."]}}